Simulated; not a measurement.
{"formula": "Ho5Si3B", "space_group": "P6_3/mcm", "property": "barrier to an atom's migration", "of": {"atom": "Ho", "mechanism": "vacancy", "path": "the easiest"}, "method": {"name": "a search for hops in the learned potential PET-OMat, which gave no path to be calculated in r²SCAN", "program": "UPET 0.3.1 and ASE 3.30", "known_error": "For vacancies in eight pure metals in our tests, plain r²SCAN missed measured barriers by 0.12 eV on average."}, "notes": ["Within one search, any second potential only recalculates the energies, with no atom moved, and its figures aren't given here.", "The remaining notes are on the crystal's structure and ground state.", "Ho is calculated as trivalent, with its 4f electrons held in the core, so their moment and levels are left out. Its PAW file is pslibrary's, regenerated with an added f projector that was set by agreement with VASP."], "caution": "Some of these results are doubtful; see the notes after them.", "structure": {"cell": {"a": 8.474, "c": 6.312}, "sites": [["Ho", "4d", "1/3", "2/3", 0], ["Ho", "6g", 0.2388, 0, 0.25], ["Si", "6g", 0.5999, 0, 0.25], ["B", "2b", 0, 0, 0]], "relaxed_in": "r²SCAN", "starting_structure": "a calculated one from the Materials Project"}, "values": {"barrier_eV": null}, "ground_state": {"method": "r²SCAN", "program": "our DFT code", "energy_above_hull_meV_per_atom": 160, "magnetic_order_without_4f_moments": "none"}, "notes_on_the_results": {"notes": ["No barrier is given, since the perfect crystal is unstable in the learned potential PET-OMat: relaxed from small random shifts, its atoms end up to 0.5 Å from their sites, and its energy falls by 9 meV per atom, which is too far for the search to follow hops between those sites. That rests on structures that the potential relaxed and DFT didn't."]}, "run_times": {"this_property": ["The learned potential PET-OMat, relaxations and nudged elastic bands for a vacancy's hops, unfinished (53 atoms): 18 s on 16 vCPUs (AMD EPYC)."]}}